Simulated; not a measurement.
{"formula": "MgPtZn4", "space_group": "F-43m", "property": "orbital make-up of the electronic states", "method": {"name": "r²SCAN, with Löwdin's projections of the states", "program": "our DFT code", "known_error": "In our tests on 61 crystals, our DFT code and VASP agreed within 0.05 eV on a centre and 1 point on a share nine times in ten, but another choice of orbitals often changes a share by 10 to 60% of itself, and typically moves a centre by 0.1 eV, or by 0.3 for an early metal's d and 0.7 for a metal's p."}, "notes": ["Our DFT code projects the states on free atoms' orbitals, made orthogonal by Löwdin's method, and our own script averages over energy, so counts and shares are approximate.", "A shell's centre is the mean energy of the middle 80% of its filled states, over all its element's atoms, and its marks are the means around their 10% and 90% points. Its count includes its share of the bonds, so a formally empty shell has one too.", "In our tests against measurement (in arXiv:1505.05245 and arXiv:2007.11150), r²SCAN put the d states of Zn and Cd 1.6 to 3.2 eV too high.", "Energies are from the Fermi level, and states are counted down to −12 eV, or −17 for Zn 3d. A shell may have gaps between its marks, so its centre is a mean and needn't be a level. Weight in a distant band can pull a mark far out, and the centre too.", "Densities of states are of both spins, and are converged to about 5%, except beside narrow peaks and in dips. Those at the Fermi level are averaged over about 0.1 eV, so beside a steep edge they take in its tail.", "These states are calculated without spin–orbit coupling, which would split Pt 5d."], "caution": "Some of these results are doubtful; see the notes after them.", "values": {"filled_shells": {"Pt 5d": {"electrons_per_atom": 9.3, "centre_eV": -3.41, "lower_mark_eV": -5.2, "upper_mark_eV": -2.1}, "Zn 3d": {"electrons_per_atom": 10.0, "centre_eV": -8.06, "lower_mark_eV": -8.8, "upper_mark_eV": -7.4}}, "states_at_the_fermi_level_per_eV_per_atom": 0.091, "mean_states_per_eV_per_atom_in_ranges_from_the_fermi_level": {"−1.5 to 0 eV": 0.26, "−0.3 to 0 eV": 0.092, "0 to 0.3 eV": 0.072, "0 to 1.5 eV": 0.17}, "shares_at_the_fermi_level_percent": {"Pt 5d": 20, "Zn 3d": 2, "the rest": 78}, "states_at_the_fermi_level_per_eV_per_atom_of_its_element": {"Pt 5d": 0.11, "Zn 3d": 0.002}}, "structure": {"cell": {"a": 6.993}, "sites": [["Mg", "4a", 0, 0, 0], ["Pt", "4c", 0.25, 0.25, 0.25], ["Zn", "16e", 0.6247, 0.6247, 0.6247]], "relaxed_in": "r²SCAN", "starting_structure": "a calculated one from the Alexandria database"}, "ground_state": {"method": "r²SCAN", "program": "our DFT code", "energy_above_hull_meV_per_atom": 34, "magnetic_order": "none"}, "notes_on_the_results": {"notes": ["Within 1.5 eV of the Fermi level the density of states, per eV and atom and averaged over about 0.1 eV, is highest (0.41) at +1.30 eV. Within 1.5 eV of the Fermi level it is lowest (0.070) at +0.10 eV.", "The rest of the states lies in shells that aren't named, such as most elements' outer s, or in no orbital, as between the atoms. At the Fermi level it is so large that the named shells are a poor description. Most metals' empty p shells aren't projected on, so their neighbours' counts and shares take in part of that weight."]}, "run_times": {"this_property": ["Our DFT code, r²SCAN single point with density of states (6 atoms, 9×9×9 k-mesh, 16×16×16 k-mesh for the density of states): 23 s on 4 vCPUs (AMD EPYC)."]}}